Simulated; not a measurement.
{"formula": "CaMg6MnO8", "space_group": "P4/mmm", "property": "relaxed structure and formation energy", "method": {"name": "r²SCAN+U (U = 1.7 eV on Mn)", "program": "dft", "known_error": "On oxides and halides with a U in our tests, it missed measured formation enthalpies by 0.03 eV per atom and volumes by 1% on average. Its competing phases and elements may have used any of our builds. Put on one zero, their energies agreed within 0.13 meV per atom in nine of ten, but about one magnetic run in fifty ended in another state."}, "notes": ["A learned potential took the relaxation's first steps, and DFT finished it. No distortion of lower symmetry was looked for, except any that an order of spins or orbitals brings, so the crystal may be unstable against one.", "The hull is built from a list of measured and predicted phases of these elements, in the same method. Most of those were relaxed by a learned potential and then loosely by DFT, which in a few left the potential's cell as it was.", "The energies of the metals with a U, and of O₂, F₂ and Cl₂, each have a shift that is fitted to measured formation enthalpies.", "A label such as Mg1 counts that element's sites, in the structure's order.", "The formation energy is relative to fcc Ca, hcp Mg, Mn's fitted energy and O₂'s fitted energy.", "The relaxed crystal is itself among the listed phases, one from the Materials Project.", "In our tests on oxides of divalent Mn or Ni, the gap in r²SCAN with a U was mostly too narrow, by up to 1.8 eV.", "r²SCAN+U can choose the wrong magnetic order, or give one to a crystal that really has none."], "caution": "Some of these results are doubtful; see the notes after them.", "values": {"formation_energy_eV_per_atom": -2.868, "energy_above_hull_meV_per_atom": 75, "band_gap_eV": 3.17, "density_g_per_cm3": 3.75, "volume_Å3_per_atom": 10.2, "magnetic_order": "antiferromagnetic", "kind_of_order_is_decided_in_this_method": true, "net_moment_μB_per_formula_unit": 0.0, "dimensions_of_bonding": 3, "is_polar": false, "nearest_neighbours_Å": {"Mg–O": 2.03, "Ca–O": 2.17, "Mn–O": 2.17}, "neighbours": {"Ca": "6 O (4 at 2.17 and 2 at 2.29 Å) [CaO₆ octahedron]", "Mg1 and Mg2": "6 O at 2.03 to 2.17 Å [MgO₆ octahedron]", "Mg3": "6 O (1 at 2.08, 4 at 2.17 and 1 at 2.24 Å) [MgO₆ octahedron]", "Mn": "6 O (4 at 2.17 and 2 at 2.24 Å) [MnO₆ octahedron]", "O1": "6 Mg (2 at 2.08 and 4 at 2.17 Å)", "O2": "2 Ca at 2.17 Å, 2 Mn at 2.17 Å and 2 Mg at 2.24 Å", "O3": "5 Mg (1 at 2.03 and 4 at 2.17 Å) and 1 Ca at 2.29 Å", "O4": "5 Mg (1 at 2.08 and 4 at 2.17 Å) and 1 Mn at 2.24 Å"}, "shortest_distances_of_other_pairs_Å": {"Mg–Mg": 3.01, "Ca–Mn": 3.07, "Ca–Mg": 3.12, "Mg–Mn": 3.12}, "lowest_mixture_of_other_formulas": [{"formula": "MgO", "space_group": "Fm-3m", "share_of_atoms": 0.75, "formation_energy_eV_per_atom": -3.047, "structure_is_from": "the Materials Project"}, {"formula": "CaO", "space_group": "Fm-3m", "share_of_atoms": 0.125, "formation_energy_eV_per_atom": -3.293, "structure_is_from": "the Materials Project"}, {"formula": "MnO", "space_group": "Fm-3m", "share_of_atoms": 0.125, "formation_energy_eV_per_atom": -1.97, "structure_is_from": "the Materials Project"}], "energy_above_that_mixture_meV_per_atom": 75}, "structure": {"cell": {"a": 4.349, "c": 8.632}, "sites": [["Ca", "1a", 0, 0, 0], ["Mg", "1b", 0, 0, 0.5], ["Mg", "1d", 0.5, 0.5, 0.5], ["Mg", "4i", 0, 0.5, 0.2593], ["Mn", "1c", 0.5, 0.5, 0], ["O", "2e", 0, 0.5, 0.5], ["O", "2f", 0, 0.5, 0], ["O", "2g", 0, 0, 0.265], ["O", "2h", 0.5, 0.5, 0.2591]], "relaxed_in": "r²SCAN+U (U = 1.7 eV on Mn)", "before_relaxation": {"source": "a calculated one from the Materials Project", "space_group": "P4/mmm", "cell": {"a": 4.396, "c": 8.744}, "sites": [["Ca", "1a", 0, 0, 0], ["Mg", "1b", 0, 0, 0.5], ["Mg", "1d", 0.5, 0.5, 0.5], ["Mg", "4i", 0, 0.5, 0.259], ["Mn", "1c", 0.5, 0.5, 0], ["O", "2e", 0, 0.5, 0.5], ["O", "2f", 0, 0.5, 0], ["O", "2g", 0, 0, 0.2646], ["O", "2h", 0.5, 0.5, 0.2589]]}}, "notes_on_the_results": {"notes": ["Through its 6 O, Ca shares edges with 8 Mg and 4 Mn, and corners with 4 Ca (Ca–O–Ca 180°) and 2 Mg. Through its 6 O, Mg1 shares edges with 12 Mg, and corners with 2 Ca and 4 Mg (Mg–O–Mg 180°). Through its 6 O, Mg2 shares edges with 12 Mg, and corners with 4 Mg (Mg–O–Mg 180°) and 2 Mn. Through its 6 O, Mg3 shares edges with 2 Ca, 8 Mg and 2 Mn, and corners with 6 Mg (Mg–O–Mg 177 to 180°). Through its 6 O, Mn shares edges with 4 Ca and 8 Mg, and corners with 2 Mg and 4 Mn (Mn–O–Mn 180°).", "Learned potentials relaxed some other structures of this formula and put them higher, and DFT didn't calculate them, so one may still be lower.", "Occupations of the d shells' natural orbitals, out of 1 for each spin, with U = 1.7 eV on Mn: Mn, majority 1.00 × 2, 0.99 × 3 and minority 0.12, 0.10, 0.04 × 3.", "Whether the band gap is direct is left open, since the calculated cell, of 32 atoms, is nearly 16 copies of a smaller one, whose bands it folds together."]}, "run_times": {"relaxation_and_ground_state": ["The learned potential PET-OMat, first guess at the structure, which DFT may not use (16 atoms): 9 s on 4 vCPUs (AMD EPYC).", "r²SCAN+U single point, 8 runs (spin-polarised): from 12 s (16 atoms, 64 k-points, light settings) to 20 s (32 atoms, 32 k-points, light settings) on 4 vCPUs (AMD EPYC), summing to 2.2 min.", "r²SCAN+U single point (32 atoms, 108 k-points, spin-polarised): 15 s on 16 vCPUs (AMD EPYC).", "r²SCAN+U relaxation (16 atoms, 64 k-points, spin-polarised, 5 steps): 14 s on 16 vCPUs (AMD EPYC).", "r²SCAN+U single point with band energies, 2 runs (32 atoms, 108 k-points, spin-polarised): 17 s (bands at 15 k-points) and 34 s (bands at 43 k-points) on 16 vCPUs (AMD EPYC).", "Together these used 31 vCPU-minutes."]}}